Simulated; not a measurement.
{"formula": "Ba2PdPt3", "space_group": "R-3m", "property": "relaxed structure and formation energy", "method": {"name": "r²SCAN", "program": "our DFT code", "known_error": "On alloys and other crystals with few anions or none in our tests, it missed measured formation enthalpies by 0.05 eV per atom and volumes by 1.5% on average. Its competing phases and elements may have used any of our builds. Put on one zero, their energies agreed within 0.13 meV per atom in nine of ten, but about one magnetic run in fifty ended in another state."}, "notes": ["A learned potential took the relaxation's first steps, and DFT finished it. No distortion of lower symmetry was looked for, except any that an order of spins or orbitals brings, so the crystal may be unstable against one.", "The values with spin–orbit coupling rest on a further run, with no atom moved. All the others leave it out. In our tests on six compounds, our DFT code and VASP differed by 0.01 eV per atom on average in the coupling's effect on the formation energy.", "The hull is built from a list of measured and predicted phases of these elements, in the same method. Most of those were relaxed by a learned potential and then loosely by DFT, which in a few left the potential's cell as it was.", "In our tests the cohesive energies of 22 transition metals missed by 0.4 eV per atom on average, and a compound carries its elements' errors in proportion.", "The states at the Fermi level are averaged over about 0.1 eV.", "The formation energy is relative to bcc Ba, fcc Pd (ferromagnetic in r²SCAN, unlike the real metal; the moments lower that metal by about 10 meV per Pd atom) and fcc Pt.", "Our list of phases has no other structure of this formula, so none was compared."], "structure": {"cell": {"a": 5.615, "c": 14.047}, "sites": [["Ba", "6c", 0, 0, 0.376], ["Pd", "3a", 0, 0, 0], ["Pt", "9d", 0.5, 0, 0.5]], "relaxed_in": "r²SCAN", "before_relaxation": {"source": "a calculated one from the Alexandria database", "space_group": "R-3m", "cell": {"a": 5.675, "c": 14.175}, "sites": [["Ba", "6c", 0, 0, 0.3762], ["Pd", "3a", 0, 0, 0], ["Pt", "9d", 0.5, 0, 0.5]]}}, "values": {"formation_energy_eV_per_atom": -0.823, "energy_above_hull_meV_per_atom": 0, "cohesive_energy_eV_per_atom": 5.03, "band_gap_eV": 0.0, "states_at_fermi_level_per_eV_per_atom": 0.3, "unenhanced_sommerfeld_coefficient_mJ_per_K2_per_mol_of_atoms": 0.72, "density_g_per_cm3": 12.55, "volume_Å3_per_atom": 21.31, "magnetic_order": "none", "formation_energy_with_spin_orbit_eV_per_atom": -0.784, "band_gap_with_spin_orbit_eV": 0.0, "states_at_fermi_level_with_spin_orbit_per_eV_per_atom": 0.32, "dimensions_of_bonding": 3, "is_polar": false, "nearest_neighbours_Å": {"Pt–Pt": 2.81, "Pd–Pt": 2.85, "Ba–Pd": 3.3}, "neighbours": {"Ba": "3 Pd at 3.30 Å, 9 Pt (6 at 3.30 and 3 at 3.36 Å) and 4 Ba (3 at 3.46 and 1 at 3.48 Å)", "Pd": "6 Pt at 2.85 Å and 6 Ba at 3.30 Å [icosahedron]", "Pt": "4 Pt at 2.81 Å, 2 Pd at 2.85 Å and 6 Ba (4 at 3.30 and 2 at 3.36 Å) [icosahedron]"}, "lowest_mixture_of_other_formulas": [{"formula": "Ba3PdPt5", "space_group": "P-3m1", "share_of_atoms": 0.75, "formation_energy_eV_per_atom": -0.835, "structure_is_from": "our own calculations"}, {"formula": "BaPdPt", "space_group": "Imma", "share_of_atoms": 0.25, "formation_energy_eV_per_atom": -0.773, "structure_is_from": "OQMD"}], "energy_above_that_mixture_meV_per_atom": -4}, "notes_on_the_results": {"notes": ["The relaxed crystal is itself among the listed phases, one from Alexandria.", "No lower state came from starting with parallel spins."]}, "run_times": {"relaxation_and_ground_state": ["The learned potential PET-MAD, first guess at the structure, which DFT may not use (6 atoms): 13 s on 4 vCPUs (Intel Xeon).", "Our DFT code, r²SCAN single point, 5 runs (6 atoms): from 7 s (320 k-points, light settings) to 13 s (9×9×9 k-mesh) on 4 vCPUs (AMD EPYC), summing to 47 s.", "Our DFT code, r²SCAN relaxation (6 atoms, 7×7×7 k-mesh, 4 steps): 12 s on 4 vCPUs (AMD EPYC).", "Our DFT code, r²SCAN relaxation (6 atoms, 9×9×9 k-mesh, 4 steps): 10 s on 16 vCPUs (AMD EPYC).", "Our DFT code, r²SCAN single point with band energies (6 atoms, 7×7×7 k-mesh, bands at 189 k-points): 16 s on 4 vCPUs (AMD EPYC).", "Our DFT code, r²SCAN single point with density of states (6 atoms, 5×5×5 k-mesh, 10×10×10 k-mesh for the density of states): 17 s on 4 vCPUs (AMD EPYC).", "Our DFT code, r²SCAN+SOC single point with density of states (6 atoms, 5×5×5 k-mesh, 10×10×10 k-mesh for the density of states): 20 s on 16 vCPUs (Intel Xeon).", "Together these used 15 vCPU-minutes."]}}